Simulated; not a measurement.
{"formula": "Ga13Sn3", "space_group": "Amm2", "property": "Bader charges", "method": {"name": "r²SCAN, with Bader's analysis of the density", "program": "our DFT code", "known_error": "In our tests on over 100 crystals, our DFT code's and VASP's mean charges of an element differed by 0.01 e in the median, and by about 0.3 e at most, in perchlorates, where our DFT code's match a calculation with all the electrons."}, "notes": ["Sites are numbered by element in the order of the structure's list, and are given only where an element's atoms differ by 0.05 e or more.", "A Bader charge is not an oxidation state: in a salt it's usually smaller, and in an alloy it also counts how the atoms share the space.", "Our own script averages the atoms' charges, and gives any maximum of the density on a bond between two like atoms of a non-metal or metalloid to those atoms.", "Electrons between the atoms, as in an electride, count as an atom's unless the density has a maximum there.", "The values leave out spin–orbit coupling.", "The remaining notes are on the crystal's structure and ground state.", "r²SCAN puts grey tin, the reference for Sn, about 0.1 eV per atom too far below white tin, the metal (against the real difference in Mehl et al., arXiv:2010.07168). So a metal's formation energy can be about 0.1 eV too high for each Sn atom, as our fit to measured intermetallics also finds, with a wide scatter. That changes its energy above the hull only where elemental Sn is a competing phase."], "caution": "The crystal's structure or ground state is in some doubt; see the notes after the results.", "structure": {"cell": {"a": 7.664, "b": 7.587, "c": 11.152}, "sites": [["Ga", "2a", 0, 0, -0.0825], ["Ga", "2a", 0, 0, 0.4329], ["Ga", "2b", 0.5, 0, 0.5], ["Ga", "4c", 0.2012, 0, 0.2342], ["Ga", "4d", 0, 0.2367, 0.1063], ["Ga", "4e", 0.5, 0.2196, 0.2608], ["Ga", "8f", 0.2602, 0.2515, 0.9379], ["Sn", "2b", 0.5, 0, 0.048], ["Sn", "4c", 0.2426, 0, 0.7114]], "relaxed_in": "r²SCAN", "starting_structure": "a calculated one from the Alexandria database"}, "values": {"mean_charges_e": {"Ga": -0.02, "Sn": 0.09}, "charges_of_unlike_sites_e": {"Ga1": -0.06, "Ga2": -0.05, "Ga3": -0.01, "Ga4": 0.06, "Ga5": -0.07, "Ga6": -0.06, "Ga7": -0.01, "Sn1": 0.01, "Sn2": 0.13}, "mean_basin_volumes_Å3": {"Ga": 19.1, "Sn": 25.5}}, "ground_state": {"method": "r²SCAN", "program": "our DFT code", "energy_above_hull_meV_per_atom": 143, "magnetic_order": "none"}, "notes_on_the_results": {"notes": ["The remaining notes are on the crystal's structure and ground state.", "The crystal's relaxation moved far from the starting structure."]}, "run_times": {"this_property": ["Our DFT code, r²SCAN single point with Bader charges (16 atoms, 300 k-points): 18 s on 16 vCPUs (AMD EPYC)."]}}